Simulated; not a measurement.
{"formula": "Ba2Sb2As", "space_group": "Immm", "property": "relaxed structure and formation energy", "method": {"name": "r²SCAN+rVV10", "program": "dft"}, "notes": ["A learned potential took the relaxation's first steps, and DFT finished it. No distortion of lower symmetry was looked for, except any that an order of spins or orbitals brings, so the crystal may be unstable against one.", "The values with spin–orbit coupling rest on a further run, with no atom moved. All the others leave it out.", "The hull is built from a list of measured and predicted phases of these elements, in the same method. Most of those were relaxed by a learned potential and then loosely by DFT, which in a few left the potential's cell as it was.", "The states at the Fermi level are averaged over about 0.1 eV.", "The formation energy is relative to bcc Ba, rhombohedral Sb and grey As.", "Our list of phases has no other structure of this formula, so none was compared."], "structure": {"cell": {"a": 4.4, "b": 7.601, "c": 10.047}, "sites": [["Ba", "4i", 0, 0, 0.2661], ["Sb", "4g", 0, 0.2931, 0], ["As", "2b", 0, 0.5, 0.5]], "relaxed_in": "r²SCAN+rVV10", "before_relaxation": {"source": "a guess, made by putting other elements into another crystal's structure, and relaxing or resizing it with learned potentials", "space_group": "Immm", "cell": {"a": 4.4, "b": 7.65, "c": 10.047}, "sites": [["Ba", "4i", 0, 0, 0.2688], ["Sb", "4g", 0, 0.2892, 0], ["As", "2b", 0, 0.5, 0.5]]}}, "values": {"formation_energy_eV_per_atom": -0.963, "energy_above_hull_meV_per_atom": 125, "cohesive_energy_eV_per_atom": 3.58, "band_gap_eV": 0.0, "states_at_fermi_level_per_eV_per_atom": 0.4, "unenhanced_sommerfeld_coefficient_mJ_per_K2_per_mol_of_atoms": 0.95, "density_g_per_cm3": 5.86, "volume_Å3_per_atom": 33.6, "magnetic_order": "none", "formation_energy_with_spin_orbit_eV_per_atom": -0.967, "band_gap_with_spin_orbit_eV": 0.0, "states_at_fermi_level_with_spin_orbit_per_eV_per_atom": 0.42, "dimensions_of_bonding": 3, "is_polar": false, "nearest_neighbours_Å": {"Sb–As": 3.13, "Ba–As": 3.46}, "neighbours": {"Ba": "2 As at 3.46 Å and 6 Sb (2 at 3.48 and 4 at 3.58 Å)", "Sb": "2 As at 3.13 Å, 1 Sb at 3.15 Å and 6 Ba (2 at 3.48 and 4 at 3.58 Å)", "As": "4 Sb at 3.13 Å and 4 Ba at 3.46 Å"}, "lowest_mixture_of_other_formulas": [{"formula": "Ba2Sb3", "space_group": "P2_1/c", "share_of_atoms": 0.6, "formation_energy_eV_per_atom": -1.057, "structure_is_from": "the Materials Project"}, {"formula": "Ba3As4", "space_group": "Fdd2", "share_of_atoms": 0.28, "formation_energy_eV_per_atom": -1.213, "structure_is_by_analogy": true}, {"formula": "BaSbAs", "space_group": "P2_1/m", "share_of_atoms": 0.12, "formation_energy_eV_per_atom": -0.958, "structure_is_from": "Alexandria"}], "energy_above_that_mixture_meV_per_atom": 125}, "notes_on_the_results": {"notes": ["The relaxed crystal is itself among the listed phases, one built by analogy with a form of Ba₂BiSb₂.", "No moments survive from a start with parallel spins."], "on_the_method": {"known_error": "On compounds with a large volume per atom in our tests, it missed measured formation enthalpies by 0.06 eV per atom and volumes by 1.7% on average. Its competing phases and elements may have used any of our builds. Put on one zero, their energies agreed within 0.13 meV per atom in nine of ten, but about one magnetic run in fifty ended in another state."}}, "run_times": {"relaxation_and_ground_state": ["The learned potential PET-MAD, first guess at the structure, which DFT may not use (5 atoms): 16 s on 4 vCPUs (Intel Xeon).", "r²SCAN+rVV10 single point, 4 runs (5 atoms): from 6 s (192 k-points, light settings) to 18 s (540 k-points) on 4 vCPUs, summing to 47 s.", "r²SCAN+rVV10 relaxation (5 atoms, 288 k-points, 5 steps): 9 s on 16 vCPUs (AMD EPYC).", "r²SCAN+rVV10 single point with band energies (5 atoms, 288 k-points, bands at 228 k-points): 10 s on 16 vCPUs (AMD EPYC).", "r²SCAN+rVV10 single point with density of states (5 atoms, 135 k-points, 1,080-point k-mesh for the density of states): 15 s on 16 vCPUs (AMD EPYC).", "r²SCAN+rVV10+SOC single point with density of states (5 atoms, 135 k-points, 1,080-point k-mesh for the density of states): 19 s on 16 vCPUs (AMD EPYC).", "Together these used 18 vCPU-minutes."]}}